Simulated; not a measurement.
{"formula": "Ti2V", "space_group": "P2_1/m", "property": "magnetic ground state among collinear orders", "method": {"name": "r²SCAN", "program": "dft", "known_error": "On metals of V to Ni other than oxides and halides in our tests, it told rightly whether a magnet has a net moment or is an antiferromagnet in 82 of 96, made strong magnets' net moments 14% too large on average, and gave moments to 13 of 22 that have no magnetic order. Its competing phases and elements may have used any of our builds. Put on one zero, their energies agreed within 0.13 meV per atom in nine of ten, but about one magnetic run in fifty ended in another state."}, "notes": ["The moments are spins alone, and a site's is that within a sphere whose radius is about 0.4 of its atom's shortest bond.", "A label such as Ti1 counts that element's sites, in the structure's order.", "Plain r²SCAN's moments in the antiferromagnetic metals that we tested were about right where the measured ones are large, but 1 to 2 μB too high where those are about 2 μB or less. Plain r²SCAN also gives moments, small or large, to many metals that have no magnetic order.", "r²SCAN's large moments on V made several metals' volumes over 5% too large in our tests."], "caution": "Some of these results are doubtful; see the notes after them.", "structure": {"cell": {"a": 2.89, "b": 4.396, "c": 7.741, "beta": 90.68}, "sites": [["Ti", "2e", 0.1671, 0.25, 0.1004], ["Ti", "2e", 0.7786, 0.25, 0.4323], ["V", "2e", 0.473, 0.25, 0.7633]], "relaxed_in": "r²SCAN", "starting_structure": "a calculated one from the Open Quantum Materials Database"}, "values": {"magnetic_order": "antiferromagnetic", "kind_of_order_is_decided_in_this_method": false, "net_moment_μB_per_formula_unit": 0.0, "site_moments_μB": {"Ti1": [0.5, -0.5], "Ti2": [0.31, -0.31], "V": [1.68, -1.68]}, "list_of_orders": [{"order": "spins opposed in all of the V–V pairs at 2.89 Å and 2/3 at 4.43 Å", "energy_meV_per_magnetic_atom": -14.3}, {"order": "the ground state's order (spins opposed in all of the V–V pairs at 2.89 Å and 1/3 at 4.43 Å)", "energy_meV_per_magnetic_atom": -3.0}, {"order": "parallel spins", "energy_meV_per_magnetic_atom": 0}, {"order": "spins opposed in all of the V–V pairs at 2.89 Å and none at 4.43 Å", "energy_meV_per_magnetic_atom": 25}]}, "ground_state": {"method": "r²SCAN", "program": "dft", "energy_above_hull_meV_per_atom": 55}, "notes_on_the_results": {"notes": ["By their coarse meshes of k-points, the list's energies can be several meV off.", "The crystal's relaxation began in space group P-3m1 with 3 atoms in the primitive cell, and didn't keep that symmetry.", "Started from a learned potential's guess instead, DFT relaxes the crystal into another form, with space group P-3m1 and 16.57 Å³ per atom, which is 19 meV per atom lower, and which the energy above the hull doesn't count. That form is antiferromagnetic, with moments of up to 1.93 μB within atomic spheres.", "The magnetic order is undecided, since the lowest states are too close to rank with confidence. One of them has a net moment of 1.8 μB per formula unit, and the values are for another. Spins are opposed in all of the V–V pairs at 2.89 Å. The spins form (101) layers 1.3 to 1.4 Å apart, two up and two down.", "This is the lowest state found from 15 collinear starts. The list's distances and energies, per V, are from rougher runs with fewer k-points, on one structure from earlier in the search, far from the final one. With the two compared states relaxed and with the full k-points, this state lies 3.5 meV per V below parallel spins. The order that is lowest in the list ends 11.8 meV per V above this one. The list leaves out further states, from +50 up.", "By our own fit to the orders' energies, the couplings compete. So a non-collinear order, which this search leaves out, may be lower."]}}